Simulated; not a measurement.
{"formula": "BaAl(PO4)2", "space_group": "P-3m1", "property": "relaxed structure and formation energy", "method": {"name": "r²SCAN", "program": "dft", "known_error": "On oxides and halides in our tests, it missed measured formation enthalpies by 0.07 eV per atom and volumes by 1% on average. Its competing phases and elements may have used any of our builds. Put on one zero, their energies agreed within 0.13 meV per atom in nine of ten, but about one magnetic run in fifty ended in another state."}, "notes": ["A learned potential took the relaxation's first steps, and DFT finished it. No distortion of lower symmetry was looked for, except any that an order of spins or orbitals brings, so the crystal may be unstable against one.", "The hull is built from a list of measured and predicted phases of these elements, in the same method. Most of those were relaxed by a learned potential and then loosely by DFT, which in a few left the potential's cell as it was.", "The states at the Fermi level are averaged over about 0.1 eV.", "A label such as O1 counts that element's sites, in the structure's order.", "The formation energy is relative to bcc Ba, fcc Al, black P (measured enthalpies usually start from red P or else from white P, which lies higher) and O₂ molecules.", "Our list of phases has no other structure of this formula, so none was compared.", "r²SCAN can give a metal moments that are too large, or that the real one lacks, and can choose the wrong order."], "caution": "Some of these results are doubtful; see the notes after them.", "structure": {"cell": {"a": 5.073, "c": 7.283}, "sites": [["Ba", "1a", 0, 0, 0], ["Al", "1b", 0, 0, 0.5], ["P", "2d", "1/3", "2/3", 0.2785], ["O", "2d", "1/3", "2/3", 0.0687], ["O", "6i", 0.1685, 0.8315, 0.3448]], "relaxed_in": "r²SCAN", "before_relaxation": {"source": "a calculated one from the Alexandria database", "space_group": "P-3m1", "cell": {"a": 5.11, "c": 7.438}, "sites": [["Ba", "1a", 0, 0, 0], ["Al", "1b", 0, 0, 0.5], ["P", "2d", "1/3", "2/3", 0.2806], ["O", "2d", "1/3", "2/3", 0.0736], ["O", "6i", 0.1683, 0.8317, 0.346]]}}, "values": {"formation_energy_eV_per_atom": -2.744, "energy_above_hull_meV_per_atom": 71, "cohesive_energy_eV_per_atom": 5.67, "band_gap_eV": 0.0, "states_at_fermi_level_per_eV_per_atom": 0.36, "unenhanced_sommerfeld_coefficient_mJ_per_K2_per_mol_of_atoms": 0.84, "density_g_per_cm3": 3.62, "volume_Å3_per_atom": 13.53, "magnetic_order": "ferromagnetic", "kind_of_order_is_decided_in_this_method": false, "net_moment_μB_per_formula_unit": 1.0, "dimensions_of_bonding": 3, "is_polar": false, "nearest_neighbours_Å": {"P–O": 1.53, "Al–O": 1.86, "Ba–O": 2.91}, "neighbours": {"Ba": "12 O (6 at 2.91 and 6 at 2.97 Å)", "Al": "6 O at 1.86 Å [AlO₆ octahedron, angles 87 to 93°]", "P": "4 O at 1.53 Å", "O1": "1 P at 1.53 Å and 3 Ba at 2.97 Å", "O2": "1 P at 1.53 Å, 1 Al at 1.86 Å (P–O–Al 161°) and 1 Ba at 2.91 Å"}, "shortest_distances_of_other_pairs_Å": {"Ba–Al": 3.64}, "lowest_mixture_of_other_formulas": [{"formula": "AlPO4", "space_group": "P3_221", "share_of_atoms": 0.5, "formation_energy_eV_per_atom": -2.86, "structure_is_from": "the Materials Project"}, {"formula": "Ba2P2O7", "space_group": "Pnma", "share_of_atoms": 0.458, "formation_energy_eV_per_atom": -3.018, "structure_is_from": "the Materials Project"}, {"formula": "O2", "space_group": "C2/m", "share_of_atoms": 0.042, "formation_energy_eV_per_atom": -0.028, "structure_is_from": "the Materials Project"}], "energy_above_that_mixture_meV_per_atom": 71}, "notes_on_the_results": {"notes": ["Through its 12 O, Ba shares faces with 2 Al, and edges with 6 Ba and 6 P. Through its 6 O, Al shares faces with 2 Ba, and corners with 6 P. Through its 4 O, P shares edges with 3 Ba, and corners with 3 Al.", "The magnetic order is undecided, since the lowest states are too close to rank with confidence.", "Its Fermi level lies about 0.4 eV below a gap of about 6.2 eV, with 1 hole between them for every 12 atoms. The crystal's carriers and moments are those of holes in its anions' p bands. A functional without exact exchange spreads such holes too far, and so can a hybrid on the same symmetric structure. A real crystal would probably trap them, on single anions or in bonds between two, and not be a magnetic metal."]}, "run_times": {"relaxation_and_ground_state": ["The learned potential PET-MAD, first guess at the structure, which DFT may not use (12 atoms): 12 s on 4 vCPUs (Intel Xeon).", "r²SCAN single point, 11 runs (12 atoms): from 6 s to 29 s (both of those: 144 k-points, spin-polarised, light settings) on 4 vCPUs (AMD EPYC), summing to 2.9 min.", "r²SCAN single point (12 atoms, 700 k-points, spin-polarised): 12 s on 16 vCPUs (AMD EPYC).", "r²SCAN relaxation, 2 runs (12 atoms, 288 k-points): 9 s (5 steps) and 11 s (spin-polarised, 6 steps) on 16 vCPUs (AMD EPYC).", "r²SCAN single point with band energies, 2 runs (12 atoms, 700 k-points, spin-polarised): 11 s (bands at 4 k-points) and 15 s (bands at 192 k-points) on 16 vCPUs (AMD EPYC).", "Together these used 28 vCPU-minutes."]}}